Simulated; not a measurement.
{"formula": "KBiW2O8", "space_group": "C2/c", "property": "effective masses", "method": {"name": "r²SCAN without spin–orbit coupling or phonons, as the bare bands' conductivity masses, averaged over each edge's carriers at 300 K", "program": "The DFT code and BoltzTraP2 26.3.1", "known_error": "Without spin–orbit coupling, masses in compounds of Tl, Pb, Bi, Po or At can be far off, and in our tests on two lead chalcogenides were about four times the measured ones or more."}, "notes": ["A carrier's mass is the harmonic mean over directions.", "The distance to the next band is the least at one k-point, among the states within 0.1 eV of the edge.", "Spin–orbit coupling on its heavy atoms can change the masses markedly.", "Coordinates of k are in the reciprocal axes of the conventional cell.", "The remaining notes are on the crystal's structure and ground state.", "With spin–orbit coupling a gap in r²SCAN is usually too narrow, so it needn't be nearer the real one than the gap without."], "values": {"electron_mass_mₑ": 1.6, "electron_masses_by_direction_mₑ": {"along b": 1.3, "along a": 1.8, "normal to the ab plane": 2.0}, "electron_density_of_states_mass_mₑ": 3.5, "effective_density_of_conduction_states_at_300_K_per_cm3": 1.7e+20, "conduction_bottom_at": "zone-boundary point k = (0.5, 0.5, 0)", "distance_to_the_next_conduction_band_eV": 0.19, "hole_mass_mₑ": 1.2, "hole_masses_by_direction_mₑ": {"along b": 0.75, "at 3° from c": 0.97, "at 3° from the normal to the bc plane": 4.8}, "hole_density_of_states_mass_mₑ": 2.1, "effective_density_of_valence_states_at_300_K_per_cm3": 7.7e+19, "valence_top_at": "near k = (0, 0.5, 0)", "distance_to_the_next_valence_band_eV": 0.62}, "structure": {"cell": {"a": 10.845, "b": 10.626, "c": 7.624, "beta": 131.11}, "sites": [["K", "4e", 0, 0.2053, 0.25], ["Bi", "4e", 0, 0.777, 0.25], ["W", "8f", 0.1945, 0.5007, 0.7342], ["O", "8f", 0.0214, 0.3941, 0.9741], ["O", "8f", 0.1301, 0.0817, 0.6863], ["O", "8f", 0.1903, 0.4308, 0.4432], ["O", "8f", 0.2244, 0.1547, 0.1341]], "relaxed_in": "r²SCAN", "starting_structure": "a calculated one from the Materials Project"}, "ground_state": {"method": "r²SCAN", "program": "dft", "energy_above_hull_meV_per_atom": 0, "magnetic_order": "none"}, "notes_on_the_results": {"notes": ["The remaining notes are on the crystal's structure and ground state.", "Without spin–orbit coupling, a wide gap in r²SCAN of an oxide of Bi is typically within about 10% of the measured edge of absorption."]}, "run_times": {"this_property": ["r²SCAN single point with band energies, 5 runs (24 atoms, 3×3×3 k-mesh): from 11 s (bands at 53 k-points) to 38 s (bands at 294 k-points) on 16 vCPUs (AMD EPYC), summing to 2.3 min.", "r²SCAN single point with band energies (24 atoms, 3×3×3 k-mesh, bands at 2 k-points): 9 s on 4 vCPUs (AMD EPYC).", "BoltzTraP2, band interpolation and Boltzmann transport (24 atoms, 6 bands, 573 irreducible k-points): 5 s on 4 vCPUs (AMD EPYC).", "Together these used 37 vCPU-minutes."]}}